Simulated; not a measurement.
{"material": "Ge/AlAs₀.₆₈₇₅P₀.₃₁₂₅ on Ge(110)", "family": "junctions between semiconductors of different families", "design": {"substrate": "Ge", "face": "110", "first": "Ge", "second": "AlAs0.6875P0.3125"}, "junction": "Ge/AlAs₀.₆₈₇₅P₀.₃₁₂₅ on Ge(110)", "substrate": "Ge", "face": "110", "method": "VASP. Each layer is strained to the substrate's lattice and relaxed in r²SCAN+rVV10. Its band edges are HSE06's, plus the shift that spin–orbit coupling gives the valence edge in r²SCAN. A superlattice of the two, relaxed in r²SCAN, lines them up. An alloy's conduction edge is the centre of its lowest unfolded valley. Its valence edge comes from the centre of its cell's three top levels, split again by the standard three-band formula, with its parents' calculated splitting under this strain and the cell's own strength of spin–orbit coupling.", "check_against_measurements": {"summary": "Against 14 measured junctions between families, the barrier for holes missed by 0.38 eV on average and by up to 0.75. Ten have germanium or its tin alloy as one side, six of them from one laboratory, and all ten steps came out too large in size. Only two join a III–V to a II–VI, and both came out about 0.2 eV too small. The other two, with silicon and copper chloride, came out 0.6 eV too small, and silicon-rich layers were left out of these rules after that was seen. Ten were measured on (001), where the offset depends on the interface's make-up, and all were calculated on (110). Barriers for electrons missed by 0.34 on average, their changes were no better than predicting none, and the gaps weren't scored.", "properties": {"barrier for holes": {"bar": "missed, with values 0.38 eV off on average against a bar of 0.34, though its error in a change is 0.17 where predicting no change has 0.49", "least_change_taken_as_resolved": "0.65 eV"}}, "failed": {"barrier for electrons": "an error in a change of 0.34 eV, against a bar of 0.17 and 0.33 for predicting no change"}}, "limits": "The atoms are at rest and the interfaces abrupt. Each layer is taken as coherent and uniform, whether or not it could be grown so. This method's gaps are mostly too small, by up to about 0.3 eV in cubic III–V compounds, 0.5 in cubic II–VI ones and 0.9 in ZnO, so it can close a narrow gap that is really open. Real interfaces between families mix and dope each other, which is left out. Against the centre of the top levels in cells of 256 atoms, in r²SCAN without spin–orbit coupling, an alloy's valence edge was mostly within 0.04 eV, but up to 0.12 too low in alloys of very unlike anions, whose highest, partly localised level lay up to 0.18 above it. The small cell also mixes the valleys, so the conduction edge can lie 0.3 eV above the cell's lowest level, and is then uncertain by about 0.1.", "definition": "A barrier is the step in energy that a carrier meets in passing from the first layer into the second, as the mean of the superlattice's two interfaces. For electrons it is the second layer's conduction edge less the first's, and for holes the first layer's valence edge less the second's.", "barriers_eV": {"HSE06": {"electrons": -0.09, "holes": 1.316}, "HSE06 with spin–orbit coupling": {"electrons": -0.09, "holes": 1.358}}, "alignment_as_calculated": "of type II, with electrons in the second layer and holes in the first, whose edges lie 0.63 eV apart (within the method's error of touching), though its smaller barrier is near enough to zero for the method's error to change the type", "first_layer": {"material": "Ge", "cell": "four atoms", "unstrained_a_by_Vegards_law_A": 5.65, "mean_strain_in_plane_percent": 0.0, "strain_along_growth_axis_percent": -0.0, "mean_tensile_stress_in_plane_GPa": -0.1, "mean_bond_lengths_A": {"Ge–Ge": 2.447}, "band_gap_eV": {"HSE06": 0.812, "HSE06 with spin–orbit coupling": 0.716}, "HSE06_valleys_above_conduction_edge_eV": {"L": [-0.0, -0.0, 0.0, 0.0], "Γ": [0.09], "Δ": [0.24, 0.24, 0.24], "X": [0.44, 0.44, 0.44]}, "r2SCAN_splitting_of_top_two_valence_bands_eV": 0.0, "structure_before_relaxing": {"cell_A": [[3.995, 0.0, 0.0], [0.0, 5.65, 0.0], [0.0, 0.0, 3.995]], "symbols": ["Ge", "Ge", "Ge", "Ge"], "positions_A": [[0.0, 0.0, 0.999], [0.0, 1.412, 2.996], [1.998, 2.825, 2.996], [1.998, 4.238, 0.999]]}, "structure_after_relaxing": {"cell_A": [[3.995, 0.0, 0.0], [0.0, 5.65, 0.0], [0.0, 0.0, 3.995]], "symbols": ["Ge", "Ge", "Ge", "Ge"], "positions_A": [[0.0, 0.0, 0.999], [0.0, 1.412, 2.996], [1.998, 2.825, 2.996], [1.998, 4.238, 0.999]]}}, "second_layer": {"material": "AlAs0.6875P0.3125", "cell": "one special quasirandom structure of 32 atoms", "unstrained_a_by_Vegards_law_A": 5.602, "mean_strain_in_plane_percent": 0.86, "strain_along_growth_axis_percent": -0.51, "mean_tensile_stress_in_plane_GPa": 1.5, "mean_bond_lengths_A": {"Al–As": 2.455, "Al–P": 2.395}, "band_gap_eV": {"HSE06": 2.038, "HSE06 with spin–orbit coupling": 1.984}, "HSE06_valleys_above_conduction_edge_eV": {"X": [0.0, 0.0, 0.02], "Δ": [0.15, 0.15, 0.17], "L": [0.86, 0.85, 0.98, 0.98], "Γ": [1.02]}, "splitting_of_top_two_valence_bands_from_its_parents_under_this_strain_eV": 0.074, "small_cells_own_highest_level_above_the_valence_edge_eV": 0.009, "structure_before_relaxing": {"cell_A": [[7.99, 0.0, 0.0], [0.0, 11.3, 0.0], [0.0, 0.0, 7.882]], "symbols": ["Al", "As", "Al", "As", "Al", "P", "Al", "As", "Al", "As", "Al", "As", "Al", "As", "Al", "P", "Al", "As", "Al", "As", "Al", "As", "Al", "As", "Al", "As", "Al", "P", "Al", "P", "Al", "P"], "positions_A": [[0.0, 0.0, 0.985], [0.0, 1.412, 2.956], [1.998, 2.825, 2.956], [1.998, 4.238, 0.985], [0.0, 0.0, 4.926], [0.0, 1.412, 6.897], [1.998, 2.825, 6.897], [1.998, 4.238, 4.926], [0.0, 5.65, 0.985], [0.0, 7.062, 2.956], [1.998, 8.475, 2.956], [1.998, 9.888, 0.985], [0.0, 5.65, 4.926], [0.0, 7.062, 6.897], [1.998, 8.475, 6.897], [1.998, 9.888, 4.926], [3.995, 0.0, 0.985], [3.995, 1.412, 2.956], [5.993, 2.825, 2.956], [5.993, 4.238, 0.985], [3.995, 0.0, 4.926], [3.995, 1.412, 6.897], [5.993, 2.825, 6.897], [5.993, 4.238, 4.926], [3.995, 5.65, 0.985], [3.995, 7.062, 2.956], [5.993, 8.475, 2.956], [5.993, 9.888, 0.985], [3.995, 5.65, 4.926], [3.995, 7.062, 6.897], [5.993, 8.475, 6.897], [5.993, 9.888, 4.926]]}, "structure_after_relaxing": {"cell_A": [[7.99, 0.0, 0.0], [0.0, 11.3, 0.0], [0.0, 0.0, 7.882]], "symbols": ["Al", "As", "Al", "As", "Al", "P", "Al", "As", "Al", "As", "Al", "As", "Al", "As", "Al", "P", "Al", "As", "Al", "As", "Al", "As", "Al", "As", "Al", "As", "Al", "P", "Al", "P", "Al", "P"], "positions_A": [[-0.043, -0.017, 0.938], [-0.007, 1.38, 2.963], [2.002, 2.807, 2.955], [2.0, 4.243, 0.97], [-0.003, -0.052, 4.973], [-0.008, 1.379, 6.888], [1.954, 2.762, 6.897], [2.0, 4.242, 4.942], [0.0, 5.666, 0.983], [-0.008, 7.105, 2.962], [1.994, 8.517, 2.999], [1.996, 9.894, 0.972], [-0.006, 5.657, 4.929], [-0.007, 7.107, 6.891], [2.04, 8.472, 6.856], [1.997, 9.894, 4.943], [4.038, -0.043, 0.982], [4.002, 1.382, 2.965], [5.988, 2.816, 2.962], [5.991, 4.243, 0.97], [3.997, -0.078, 4.93], [4.001, 1.386, 6.889], [6.035, 2.77, 6.89], [5.99, 4.243, 4.942], [3.995, 5.694, 0.936], [4.003, 7.102, 2.962], [5.997, 8.552, 2.958], [5.994, 9.89, 0.97], [4.002, 5.685, 4.975], [4.004, 7.104, 6.89], [5.952, 8.507, 6.894], [5.993, 9.892, 4.941]]}}, "superlattice_before_relaxing": {"cell_A": [[7.99, 0.0, 0.0], [0.0, 11.3, 0.0], [0.0, 0.0, 31.745]], "symbols": ["Ge", "Ge", "Ge", "Ge", "Ge", "Ge", "Ge", "Ge", "Ge", "Ge", "Ge", "Ge", "Ge", "Ge", "Ge", "Ge", "Ge", "Ge", "Ge", "Ge", "Ge", "Ge", "Ge", "Ge", "Ge", "Ge", "Ge", "Ge", "Ge", "Ge", "Ge", "Ge", "Ge", "Ge", "Ge", "Ge", "Ge", "Ge", "Ge", "Ge", "Ge", "Ge", "Ge", "Ge", "Ge", "Ge", "Ge", "Ge", "Ge", "Ge", "Ge", "Ge", "Ge", "Ge", "Ge", "Ge", "Ge", "Ge", "Ge", "Ge", "Ge", "Ge", "Ge", "Ge", "Al", "As", "Al", "As", "Al", "P", "Al", "As", "Al", "As", "Al", "As", "Al", "As", "Al", "P", "Al", "As", "Al", "As", "Al", "As", "Al", "As", "Al", "As", "Al", "P", "Al", "P", "Al", "P", "Al", "As", "Al", "As", "Al", "P", "Al", "As", "Al", "As", "Al", "As", "Al", "As", "Al", "P", "Al", "As", "Al", "As", "Al", "As", "Al", "As", "Al", "As", "Al", "P", "Al", "P", "Al", "P"], "positions_A": [[7.99, 0.0, 0.999], [7.99, 1.412, 2.996], [1.998, 2.825, 2.996], [1.998, 4.238, 0.999], [7.99, 0.0, 4.994], [7.99, 1.412, 6.992], [1.998, 2.825, 6.992], [1.998, 4.238, 4.994], [7.99, 0.0, 8.989], [7.99, 1.412, 10.987], [1.998, 2.825, 10.987], [1.998, 4.238, 8.989], [7.99, 0.0, 12.984], [7.99, 1.412, 14.982], [1.998, 2.825, 14.982], [1.998, 4.238, 12.984], [7.99, 5.65, 0.999], [7.99, 7.062, 2.996], [1.998, 8.475, 2.996], [1.998, 9.888, 0.999], [7.99, 5.65, 4.994], [7.99, 7.062, 6.992], [1.998, 8.475, 6.992], [1.998, 9.888, 4.994], [7.99, 5.65, 8.989], [7.99, 7.062, 10.987], [1.998, 8.475, 10.987], [1.998, 9.888, 8.989], [7.99, 5.65, 12.984], [7.99, 7.062, 14.982], [1.998, 8.475, 14.982], [1.998, 9.888, 12.984], [3.995, 0.0, 0.999], [3.995, 1.412, 2.996], [5.993, 2.825, 2.996], [5.993, 4.238, 0.999], [3.995, 0.0, 4.994], [3.995, 1.412, 6.992], [5.993, 2.825, 6.992], [5.993, 4.238, 4.994], [3.995, 0.0, 8.989], [3.995, 1.412, 10.987], [5.993, 2.825, 10.987], [5.993, 4.238, 8.989], [3.995, 0.0, 12.984], [3.995, 1.412, 14.982], [5.993, 2.825, 14.982], [5.993, 4.238, 12.984], [3.995, 5.65, 0.999], [3.995, 7.062, 2.996], [5.993, 8.475, 2.996], [5.993, 9.888, 0.999], [3.995, 5.65, 4.994], [3.995, 7.062, 6.992], [5.993, 8.475, 6.992], [5.993, 9.888, 4.994], [3.995, 5.65, 8.989], [3.995, 7.062, 10.987], [5.993, 8.475, 10.987], [5.993, 9.888, 8.989], [3.995, 5.65, 12.984], [3.995, 7.062, 14.982], [5.993, 8.475, 14.982], [5.993, 9.888, 12.984], [7.948, 11.283, 16.918], [7.984, 1.38, 18.944], [2.002, 2.807, 18.936], [2.0, 4.243, 16.95], [7.988, 11.248, 20.954], [7.983, 1.379, 22.869], [1.954, 2.762, 22.877], [2.0, 4.242, 20.922], [0.0, 5.666, 16.963], [7.982, 7.105, 18.943], [1.994, 8.517, 18.979], [1.996, 9.894, 16.952], [7.984, 5.657, 20.909], [7.983, 7.107, 22.871], [2.04, 8.472, 22.837], [1.997, 9.894, 20.923], [4.038, 11.257, 16.963], [4.002, 1.382, 18.945], [5.988, 2.816, 18.943], [5.991, 4.243, 16.95], [3.997, 11.222, 20.911], [4.001, 1.386, 22.869], [6.035, 2.77, 22.87], [5.99, 4.243, 20.922], [3.995, 5.694, 16.916], [4.003, 7.102, 18.942], [5.997, 8.552, 18.939], [5.994, 9.89, 16.951], [4.002, 5.685, 20.955], [4.004, 7.104, 22.87], [5.952, 8.507, 22.874], [5.993, 9.892, 20.921], [7.948, 11.283, 24.801], [7.984, 1.38, 26.826], [2.002, 2.807, 26.818], [2.0, 4.243, 24.832], [7.988, 11.248, 28.836], [7.983, 1.379, 30.751], [1.954, 2.762, 30.76], [2.0, 4.242, 28.804], [0.0, 5.666, 24.846], [7.982, 7.105, 26.825], [1.994, 8.517, 26.862], [1.996, 9.894, 24.834], [7.984, 5.657, 28.792], [7.983, 7.107, 30.753], [2.04, 8.472, 30.719], [1.997, 9.894, 28.805], [4.038, 11.257, 24.845], [4.002, 1.382, 26.827], [5.988, 2.816, 26.825], [5.991, 4.243, 24.832], [3.997, 11.222, 28.793], [4.001, 1.386, 30.751], [6.035, 2.77, 30.753], [5.99, 4.243, 28.804], [3.995, 5.694, 24.799], [4.003, 7.102, 26.824], [5.997, 8.552, 26.821], [5.994, 9.89, 24.833], [4.002, 5.685, 28.837], [4.004, 7.104, 30.752], [5.952, 8.507, 30.756], [5.993, 9.892, 28.804]]}, "superlattice_after_relaxing": {"cell_A": [[7.99, 0.0, 0.0], [0.0, 11.3, 0.0], [0.0, 0.0, 31.745]], "symbols": ["Ge", "Ge", "Ge", "Ge", "Ge", "Ge", "Ge", "Ge", "Ge", "Ge", "Ge", "Ge", "Ge", "Ge", "Ge", "Ge", "Ge", "Ge", "Ge", "Ge", "Ge", "Ge", "Ge", "Ge", "Ge", "Ge", "Ge", "Ge", "Ge", "Ge", "Ge", "Ge", "Ge", "Ge", "Ge", "Ge", "Ge", "Ge", "Ge", "Ge", "Ge", "Ge", "Ge", "Ge", "Ge", "Ge", "Ge", "Ge", "Ge", "Ge", "Ge", "Ge", "Ge", "Ge", "Ge", "Ge", "Ge", "Ge", "Ge", "Ge", "Ge", "Ge", "Ge", "Ge", "Al", "As", "Al", "As", "Al", "P", "Al", "As", "Al", "As", "Al", "As", "Al", "As", "Al", "P", "Al", "As", "Al", "As", "Al", "As", "Al", "As", "Al", "As", "Al", "P", "Al", "P", "Al", "P", "Al", "As", "Al", "As", "Al", "P", "Al", "As", "Al", "As", "Al", "As", "Al", "As", "Al", "P", "Al", "As", "Al", "As", "Al", "As", "Al", "As", "Al", "As", "Al", "P", "Al", "P", "Al", "P"], "positions_A": [[7.991, 0.03, 0.995], [7.99, 1.52, 2.956], [2.001, 2.939, 2.993], [1.992, 4.259, 0.937], [7.99, 0.092, 4.957], [7.99, 1.5, 6.965], [1.998, 2.915, 6.993], [1.997, 4.329, 4.998], [7.99, 0.092, 8.97], [7.991, 1.506, 10.966], [1.998, 2.922, 10.992], [1.997, 4.33, 8.989], [7.99, 0.106, 12.967], [7.98, 1.432, 15.015], [1.999, 2.835, 14.934], [1.997, 4.34, 12.996], [7.99, 5.677, 1.044], [7.99, 7.161, 2.989], [1.994, 8.576, 2.986], [2.003, 9.909, 0.941], [7.99, 5.742, 4.983], [7.99, 7.156, 6.979], [1.997, 8.569, 6.988], [1.998, 9.977, 4.987], [7.99, 5.742, 8.975], [7.992, 7.153, 10.971], [1.997, 8.567, 10.989], [1.998, 9.978, 8.988], [7.987, 5.759, 12.972], [7.986, 7.096, 15.014], [1.997, 8.496, 14.931], [1.998, 9.99, 12.986], [3.994, 0.017, 1.064], [3.995, 1.521, 2.992], [5.989, 2.938, 2.994], [5.998, 4.259, 0.94], [3.995, 0.092, 4.979], [3.995, 1.501, 6.979], [5.992, 2.915, 6.991], [5.993, 4.329, 4.998], [3.995, 0.091, 8.976], [3.994, 1.506, 10.967], [5.992, 2.918, 10.985], [5.993, 4.329, 8.986], [3.995, 0.105, 12.963], [4.006, 1.431, 15.006], [5.992, 2.854, 14.917], [5.993, 4.344, 12.978], [3.995, 5.689, 0.975], [3.995, 7.16, 2.952], [5.996, 8.576, 2.982], [5.987, 9.91, 0.934], [3.995, 5.742, 4.961], [3.995, 7.155, 6.965], [5.993, 8.569, 6.992], [5.992, 9.977, 4.988], [3.995, 5.744, 8.968], [3.994, 7.152, 10.97], [5.993, 8.564, 11.005], [5.993, 9.977, 8.998], [3.998, 5.759, 12.977], [4.0, 7.097, 15.023], [5.994, 8.527, 14.983], [5.993, 9.993, 13.006], [7.94, 11.221, 16.965], [7.984, 1.287, 19.002], [2.0, 2.7, 18.953], [1.998, 4.181, 16.997], [7.987, 11.161, 20.994], [7.983, 1.301, 22.895], [1.953, 2.681, 22.88], [2.0, 4.16, 20.924], [0.001, 5.614, 16.971], [7.982, 7.026, 18.971], [1.996, 8.428, 19.0], [1.998, 9.846, 16.989], [7.985, 5.574, 20.929], [7.983, 7.024, 22.888], [2.04, 8.389, 22.847], [1.997, 9.812, 20.938], [4.047, 11.216, 16.945], [4.002, 1.286, 18.969], [5.991, 2.71, 18.958], [5.992, 4.183, 16.994], [3.998, 11.136, 20.934], [4.001, 1.307, 22.884], [6.036, 2.69, 22.875], [5.99, 4.161, 20.924], [3.995, 5.619, 16.99], [4.004, 7.024, 19.005], [5.995, 8.463, 18.963], [5.994, 9.828, 16.991], [4.001, 5.6, 20.993], [4.003, 7.023, 22.898], [5.952, 8.423, 22.881], [5.994, 9.812, 20.937], [7.947, 11.202, 24.817], [7.983, 1.3, 26.839], [2.001, 2.721, 26.807], [2.0, 4.162, 24.83], [7.989, 11.154, 28.838], [7.991, 1.315, 30.734], [1.946, 2.717, 30.758], [2.0, 4.157, 28.778], [0.0, 5.583, 24.859], [7.981, 7.025, 26.836], [1.994, 8.432, 26.852], [1.996, 9.815, 24.834], [7.987, 5.559, 28.793], [7.991, 7.04, 30.739], [2.048, 8.424, 30.718], [1.997, 9.809, 28.782], [4.038, 11.177, 24.857], [4.002, 1.301, 26.841], [5.989, 2.733, 26.82], [5.991, 4.163, 24.833], [3.996, 11.127, 28.799], [3.994, 1.335, 30.739], [6.044, 2.713, 30.765], [5.99, 4.156, 28.793], [3.995, 5.611, 24.816], [4.004, 7.022, 26.834], [5.996, 8.469, 26.799], [5.994, 9.813, 24.825], [3.998, 5.588, 28.835], [3.995, 7.023, 30.732], [5.942, 8.424, 30.704], [5.994, 9.808, 28.761]]}, "run_times": ["r²SCAN+rVV10 relaxation of a strained layer in VASP, 2 runs (4 to 32 atoms): 65 to 1,460 s each on 16 vCPUs (AMD EPYC, Intel Xeon).", "r²SCAN and HSE06 levels of a strained layer in VASP, 2 runs (4 to 32 atoms): 246 to 518 s each on 16 vCPUs (AMD EPYC, Intel Xeon).", "r²SCAN levels of a strained layer, without and with spin–orbit coupling, in VASP, 2 runs (4 to 32 atoms): 62 to 321 s each on 16 vCPUs (AMD EPYC, Intel Xeon).", "r²SCAN relaxation of the superlattice in VASP (128 atoms): 1,385 s on 60 vCPUs (AMD EPYC)."]}